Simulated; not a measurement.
{"formula": "C5H18Cl3N5O3RuS", "space_group": "P2_1", "property": "spin–orbit splittings at the band edges", "method": {"name": "r²SCAN with spin–orbit coupling", "program": "dft", "known_error": "In our tests on 11 semiconductors with no atom heavier than tellurium, r²SCAN's split-off energies were typically 5% under the measured ones (in Carrier and Wei, arXiv:cond-mat/0403409), while its gaps are usually too narrow, and its spin splittings have had only one test against measurement (Sakano et al., arXiv:1205.3005)."}, "notes": ["The bands, and so the gap, were made self-consistent with spin–orbit coupling, with no atom moved.", "Coordinates of k are in the reciprocal axes of the conventional cell.", "The remaining notes are on the crystal's structure and ground state.", "In a crystal of molecules, the gap in r²SCAN+rVV10 was typically 35 to 45% narrower than by G₀W₀ in our tests."], "values": {"r²SCAN_gap_without_the_coupling_eV": 2.14, "r²SCAN_gap_with_the_coupling_eV": 2.14, "valence_top_at": "near k = (0.33, 0, 0.17)", "conduction_bottom_at": "near k = (0, 0.33, 0)", "valence_spin_splitting_meV": 2, "valence_spin_splitting_coefficient_α_eV_Å": "under 0.05", "conduction_spin_splitting_meV": 2}, "structure": {"cell": {"a": 7.039, "b": 10.532, "c": 9.916, "beta": 91.88}, "sites": [["Ru", "2a", 0.2154, -0.0004, 0.3117], ["C", "2a", 0.2953, 0.9359, 0.0203], ["C", "2a", 0.3832, 0.9341, 0.8979], ["C", "2a", 0.3887, 0.5813, 0.0078], ["C", "2a", 0.4536, 0.5063, 0.1146], ["C", "2a", 0.4856, 0.577, 0.889], ["O", "2a", 0.1089, 0.4242, 0.4955], ["O", "2a", 0.1205, 0.0721, 0.6094], ["O", "2a", 0.3793, 0.2558, 0.7431], ["N", "2a", 0.0336, 0.5322, 0.8086], ["N", "2a", 0.193, 0.8003, 0.2844], ["N", "2a", 0.2534, 0.2002, 0.3199], ["N", "2a", 0.3605, 0.0039, 0.1268], ["N", "2a", 0.4815, 0.9666, 0.4128], ["H", "2a", -0.0006, 0.5898, 0.8876], ["H", "2a", 0.0906, 0.7712, 0.2156], ["H", "2a", 0.1309, 0.581, 0.7546], ["H", "2a", 0.0959, 0.4522, 0.8482], ["H", "2a", 0.1603, 0.2468, 0.3791], ["H", "2a", 0.1667, 0.8809, 0.0324], ["H", "2a", 0.1683, 0.7555, 0.3736], ["H", "2a", 0.3212, 0.7662, 0.2549], ["H", "2a", 0.2636, 0.6404, 0.0159], ["H", "2a", 0.3105, 0.2553, 0.8275], ["H", "2a", 0.3869, 0.2266, 0.3529], ["H", "2a", 0.2323, 0.2375, 0.2251], ["H", "2a", 0.3096, 0.195, 0.6872], ["H", "2a", 0.3251, 0.8778, 0.8147], ["H", "2a", 0.4395, 0.4044, 0.6422], ["H", "2a", 0.4372, 0.6331, 0.8028], ["H", "2a", 0.4629, 0.923, 0.5031], ["H", "2a", 0.563, 0.0456, 0.4308], ["S", "2a", 0.0655, 0.9968, 0.4909], ["Cl", "2a", 0.1205, 0.2586, 0.9895], ["Cl", "2a", 0.2627, 0.7342, 0.6047], ["Cl", "2a", 0.3294, 0.501, 0.2605]], "relaxed_in": "r²SCAN+rVV10", "starting_structure": "a measured one from the Crystallography Open Database"}, "ground_state": {"method": "r²SCAN+rVV10", "program": "dft", "energy_above_hull_meV_per_atom": 160, "magnetic_order": "none"}, "notes_on_the_results": {"notes": ["Without the coupling, neither edge is a threefold level that lies clear of the other bands, so no split-off energy is given.", "Spins at the valence edge: the band's two branches lie 1.8 meV apart. The edge lies 0.180 Å⁻¹ from the zone-boundary point k = (0.5, 0, 0), where time reversal makes them meet, and under 1 meV higher than the band there. Near that point they have no splitting that is linear in k, or one with a coefficient under 0.05 eV Å. The fit gives about 0.007, which is too small to be resolved here.", "Spins at the conduction edge: the band's two branches lie 1.7 meV apart. The edge lies 0.099 Å⁻¹ from the zone-boundary point k = (0, 0.5, 0), where time reversal makes them meet, and 2.2 meV lower than the band there. That is more than the splitting, so the edge has been moved by something else, and no linear coefficient describes it."]}, "run_times": {"this_property": ["r²SCAN single point, 2 runs (72 atoms): 21 s (16 k-points) and 46 s (60 k-points) on 16 vCPUs (Intel Xeon).", "r²SCAN single point with band energies, 2 runs (72 atoms, 16 k-points): 15 s (bands at 27 k-points) and 63 s (bands at 61 k-points) on 16 vCPUs.", "r²SCAN+SOC single point with band energies (72 atoms, 16 k-points, with a search for the band edges over many further k-points): 3.5 min on 16 vCPUs (Intel Xeon).", "Together these used 95 vCPU-minutes."]}}